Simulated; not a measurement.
{"formula": "Zr6GaSb2", "space_group": "P-62m", "property": "Mössbauer parameters", "of": {"nucleus": "121Sb"}, "method": {"name": "r²SCAN", "program": "dft", "known_error": "In our tests its isomer shifts missed 16 measured ones by 0.5 mm/s on average, and its quadrupole couplings missed 83 measured ones of various elements, three of them Sb's, by 10% in the median."}, "notes": ["The parameters are for atoms at rest. Velocities are for the γ ray of 37.13 keV. The coupling is eQVzz, for the ground level's tabulated quadrupole moment Q of −543 mb (Stone, IAEA, INDC(NDS)-0833, 2021).", "The isomer shift is against InSb, from the density at the nucleus by a straight line that is fitted to the measured shifts of 16 sites. In our tests that line put InSb itself at +0.47 mm/s, and not at zero. How well it ranks similar crystals hasn't been tested.", "Spin–orbit coupling is left out, which can move the gradients at and beside Sb. In our tests it moved some heavy elements' by next to nothing, and Bi's in Bi₂Se₃ by over half."], "values": {"sites": {"Sb": {"isomer_shift_mm_per_s": 2.24, "quadrupole_coupling_mm_per_s": -1.45, "Vzz_1e21_V_per_m2": 3.32, "asymmetry": 0, "Vzz_axis": "along c"}}}, "structure": {"cell": {"a": 7.634, "c": 3.93}, "sites": [["Zr", "3f", 0.4022, 0, 0], ["Zr", "3g", 0.7555, 0, 0.5], ["Ga", "1a", 0, 0, 0], ["Sb", "2d", "1/3", "2/3", 0.5]], "relaxed_in": "r²SCAN", "starting_structure": "a calculated one from the Alexandria database"}, "ground_state": {"method": "r²SCAN", "program": "dft", "energy_above_hull_meV_per_atom": 0, "magnetic_order": "none"}, "notes_on_the_results": {"notes": ["By Löwdin's projections, Sb's valence shell holds 1.47 s and 3.78 p electrons, of which the p orbital along the axis of Vzz holds 1.24 electrons, and the two across it 1.27 each on average. These counts move charge from anions to cations, so they compare only between sites with like neighbours, and to about 0.03 electron. In our tests an imbalance of under 0.2 electron followed the gradient poorly. In a few test crystals an s electron was worth about −19 mm/s of shift, and a p electron +1."]}, "run_times": {"this_property": ["r²SCAN single point with electric field gradients (9 atoms, 2,541 k-points): 24 s on 16 vCPUs (AMD EPYC).", "r²SCAN single point with electric field gradients (9 atoms, 1,296 k-points): 47 s on 4 vCPUs (AMD EPYC).", "r²SCAN single point (9 atoms, 637 k-points): 34 s on 4 vCPUs (AMD EPYC).", "Together these used 12 vCPU-minutes."]}}